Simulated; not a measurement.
{"formula": "Ce2Tc2Si2C", "space_group": "C2/m", "property": "relaxed structure and formation energy", "method": {"name": "r²SCAN", "program": "dft", "known_error": "On alloys and other crystals with few anions or none in our tests, it missed measured formation enthalpies by 0.05 eV per atom and volumes by 1.5% on average. Its competing phases and elements may have used any of our builds. Put on one zero, their energies agreed within 0.13 meV per atom in nine of ten, but about one magnetic run in fifty ended in another state."}, "notes": ["A learned potential took the relaxation's first steps, and DFT finished it. No distortion of lower symmetry was looked for, except any that an order of spins or orbitals brings, so the crystal may be unstable against one.", "The hull is built from a list of measured and predicted phases of these elements, in the same method. Most of those were relaxed by a learned potential and then loosely by DFT, which in a few left the potential's cell as it was.", "In our tests the cohesive energies of 22 transition metals missed by 0.4 eV per atom on average, and a compound carries its elements' errors in proportion.", "The density takes Tc's mass number as 98.", "The states at the Fermi level are averaged over about 0.1 eV.", "Our list of phases has no other structure of this formula, so none was compared.", "r²SCAN leaves the 4f electron of trivalent Ce at the Fermi level, which can make an insulator a metal. A partly filled 4f shell has several states in r²SCAN, and a calculation can end in one that is up to 0.1 eV per atom above the lowest.", "Technetium has no stable isotope, so this crystal is radioactive.", "r²SCAN can give a metal moments that are too large, or that the real one lacks, and can choose the wrong order.", "The moment on Ce is the spin alone, without the orbital moment, which opposes the spin and is usually larger."], "caution": "Some of these results are doubtful; see the notes after them.", "structure": {"cell": {"a": 11.247, "b": 4.168, "c": 7.177, "beta": 130.04}, "sites": [["Ce", "4i", 0.4365, 0, 0.7046], ["Tc", "4i", 0.2028, 0, 0.0936], ["Si", "4i", 0.1598, 0, 0.7151], ["C", "2a", 0, 0, 0]], "relaxed_in": "r²SCAN", "before_relaxation": {"source": "a calculated one, made by putting other elements into a structure from the Materials Project or the Crystallography Open Database and relaxing it with the learned potential PET-OMat", "space_group": "C2/m", "cell": {"a": 11.132, "b": 4.111, "c": 7.071, "beta": 129.11}, "sites": [["Ce", "4i", 0.4327, 0, 0.7036], ["Tc", "4i", 0.2049, 0, 0.0962], ["Si", "4i", 0.1484, 0, 0.6984], ["C", "2a", 0, 0, 0]]}}, "values": {"formation_energy_eV_per_atom": -0.68, "energy_above_hull_meV_per_atom": 0, "cohesive_energy_eV_per_atom": 6.03, "band_gap_eV": 0.0, "states_at_fermi_level_per_eV_per_atom": 0.77, "unenhanced_sommerfeld_coefficient_mJ_per_K2_per_mol_of_atoms": 1.81, "density_g_per_cm3": 7.02, "volume_Å3_per_atom": 18.4, "magnetic_order": "antiferromagnetic", "kind_of_order_is_decided_in_this_method": false, "net_moment_μB_per_formula_unit": 0.0, "dimensions_of_bonding": 3, "is_polar": false, "nearest_neighbours_Å": {"Tc–C": 1.92, "Tc–Si": 2.43, "Ce–C": 2.72}, "neighbours": {"Ce": "2 C at 2.72 Å (100° apart), 5 Si (1 at 3.16, 2 at 3.22 and 2 at 3.23 Å), 6 Tc at 3.22 to 3.44 Å and 3 Ce (1 at 3.50 and 2 at 3.84 Å) [1 more Si at 3.69 Å]", "Tc": "1 C at 1.92 Å, 3 Si at 2.43 Å, 2 Tc at 3.02 Å and 6 Ce at 3.22 to 3.44 Å", "Si": "3 Tc at 2.43 Å, 1 Si at 2.86 Å and 5 Ce (1 at 3.16, 2 at 3.22 and 2 at 3.23 Å) [1 more Ce at 3.69 Å]", "C": "2 Tc at 1.92 Å (180° apart) and 4 Ce at 2.72 Å [CTc₂Ce₄ octahedron, angles 80 to 100°]"}, "lowest_mixture_of_other_formulas": [{"formula": "CeTc2SiC", "space_group": "Cmcm", "share_of_atoms": 0.714, "formation_energy_eV_per_atom": -0.555, "structure_is_from": "Alexandria"}, {"formula": "CeSi", "space_group": "Pnma", "share_of_atoms": 0.286, "formation_energy_eV_per_atom": -0.743, "structure_is_from": "the Materials Project"}], "energy_above_that_mixture_meV_per_atom": -71}, "notes_on_the_results": {"notes": ["The formation energy is relative to fcc Ce, hcp Tc, diamond Si and graphite.", "The relaxed crystal is itself among the listed phases, one from Alexandria.", "The magnetic order is undecided, since the lowest states are too close to rank with confidence."]}, "run_times": {"relaxation_and_ground_state": ["r²SCAN single point, 7 runs (7 atoms): from 9 s (288 k-points, light settings) to 31 s (288 k-points, spin-polarised, light settings) on 4 vCPUs, summing to 2.0 min.", "r²SCAN single point, 15 runs (spin-polarised): from 12 s (7 atoms, 560 k-points, light settings) to 3.8 min (28 atoms, 140 k-points, light settings) on 16 vCPUs (Intel Xeon), summing to 9.5 min.", "r²SCAN relaxation (7 atoms, 360 k-points, spin-polarised, 7 steps): 30 s on 16 vCPUs (Intel Xeon).", "r²SCAN single point with band energies (14 atoms, 384 k-points, bands at 270 k-points, spin-polarised): 53 s on 16 vCPUs (Intel Xeon).", "Together these used 3.0 vCPU-hours."]}}